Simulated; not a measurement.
{"formula": "RhAuBi6", "space_group": "C2/m", "property": "relaxed structure and formation energy", "method": {"name": "r²SCAN+rVV10", "program": "dft"}, "notes": ["A learned potential took the relaxation's first steps, and DFT finished it. No distortion of lower symmetry was looked for, except any that an order of spins or orbitals brings, so the crystal may be unstable against one.", "The hull is built from a list of measured and predicted phases of these elements, in the same method. Most of those were relaxed by a learned potential and then loosely by DFT, which in a few left the potential's cell as it was.", "In our tests the cohesive energies of 22 transition metals missed by 0.4 eV per atom on average, and a compound carries its elements' errors in proportion.", "Without spin–orbit coupling, which lowers free atoms of Tl, Pb, Bi and Po, the cohesive energy is too high.", "The states at the Fermi level are averaged over about 0.1 eV.", "A label such as Bi1 counts that element's sites, in the structure's order.", "The formation energy is relative to fcc Rh, fcc Au and rhombohedral Bi.", "Our list of phases has no other structure of this formula, so none was compared."], "values": {"formation_energy_eV_per_atom": -0.036, "energy_above_hull_meV_per_atom": 52, "cohesive_energy_eV_per_atom": 3.15, "band_gap_eV": 0.0, "states_at_fermi_level_per_eV_per_atom": 0.53, "unenhanced_sommerfeld_coefficient_mJ_per_K2_per_mol_of_atoms": 1.25, "density_g_per_cm3": 10.71, "volume_Å3_per_atom": 30.12, "magnetic_order": "none", "formation_energy_with_spin_orbit_eV_per_atom": -0.001, "band_gap_with_spin_orbit_eV": 0.0, "states_at_fermi_level_with_spin_orbit_per_eV_per_atom": 0.51, "dimensions_of_bonding": 3, "is_polar": false, "nearest_neighbours_Å": {"Rh–Bi": 2.71, "Au–Bi": 2.83}, "neighbours": {"Rh": "6 Bi (2 at 2.71, 2 at 2.72 and 2 at 2.73 Å) [octahedron, angles 85 to 95°]", "Au": "6 Bi (2 at 2.83, 2 at 2.86 and 2 at 2.87 Å) [octahedron, angles 81 to 99°]", "Bi1": "2 Au at 2.83 Å and 2 Bi at 3.10 and 3.17 Å", "Bi2": "2 Rh at 2.73 Å (129° apart) and 2 Bi at 3.10 and 3.17 Å", "Bi3": "1 Rh at 2.71 Å, 1 Au at 2.87 Å and 2 Bi at 3.08 and 3.15 Å", "Bi4": "1 Rh at 2.72 Å, 1 Au at 2.86 Å and 2 Bi at 3.10 and 3.14 Å"}, "lowest_mixture_of_other_formulas": [{"formula": "AuBi2", "space_group": "Pa-3", "share_of_atoms": 0.375, "formation_energy_eV_per_atom": -0.003, "structure_is_by_analogy": true}, {"formula": "RhBi2", "space_group": "P2_1/c", "share_of_atoms": 0.375, "formation_energy_eV_per_atom": -0.232, "structure_is_from": "the Materials Project"}, {"formula": "Bi", "share_of_atoms": 0.25}], "energy_above_that_mixture_meV_per_atom": 52}, "structure": {"cell": {"a": 13.9, "b": 9.834, "c": 9.889, "beta": 134.51}, "sites": [["Rh", "4e", 0.25, 0.25, 0], ["Au", "4f", 0.25, 0.25, 0.5], ["Bi", "4i", 0.1455, 0, 0.3007], ["Bi", "4i", 0.1742, 0, 0.0172], ["Bi", "8j", 0.0077, 0.3432, 0.8487], ["Bi", "8j", 0.156, 0.1598, 0.6654]], "relaxed_in": "r²SCAN+rVV10", "before_relaxation": {"source": "a calculated one from the Alexandria database", "space_group": "C2/m", "cell": {"a": 14.097, "b": 9.967, "c": 10.026, "beta": 134.53}, "sites": [["Rh", "4e", 0.25, 0.25, 0], ["Au", "4f", 0.25, 0.25, 0.5], ["Bi", "4i", 0.1424, 0, 0.2979], ["Bi", "4i", 0.175, 0, 0.0171], ["Bi", "8j", 0.0085, 0.3423, 0.8506], ["Bi", "8j", 0.1566, 0.1588, 0.6665]]}}, "notes_on_the_results": {"notes": ["The values with spin–orbit coupling rest on a further run, with no atom moved. All the others leave it out. In our tests on four compounds of Pb, formation energies lay 0.12 eV per atom below measured enthalpies on average without the coupling, and 0.03 below with it. The coupling's change in the states at the Fermi level is only rough, above all near a band's edge, since its tetrahedra aren't corrected for the bands' curvature.", "No lower state came from starting with parallel or opposed spins."], "on_the_method": {"known_error": "On compounds with a large volume per atom in our tests, it missed measured formation enthalpies by 0.06 eV per atom and volumes by 1.7% on average. Its competing phases and elements may have used any of our builds. Put on one zero, their energies agreed within 0.13 meV per atom in nine of ten, but about one magnetic run in fifty ended in another state."}}, "run_times": {"relaxation_and_ground_state": ["The learned potential PET-MAD, first guess at the structure, which DFT may not use (16 atoms): 13 s on 4 vCPUs (AMD EPYC).", "r²SCAN+rVV10 single point, 11 runs: from 10 s (16 atoms, 4×4×4 k-mesh, light settings) to 41 s (32 atoms, 32 k-points, spin-polarised, light settings) on 16 vCPUs, summing to 4.7 min.", "r²SCAN+rVV10 relaxation (16 atoms, 105 k-points, 5 steps): 37 s on 16 vCPUs (Intel Xeon).", "r²SCAN+rVV10 single point with band energies (16 atoms, 105 k-points, bands at 171 k-points): 57 s on 16 vCPUs (Intel Xeon).", "r²SCAN+rVV10 single point with density of states (16 atoms, 45 k-points, 360-point k-mesh for the density of states): 26 s on 16 vCPUs (Intel Xeon).", "r²SCAN+rVV10+SOC single point with density of states (16 atoms, 45 k-points, 360-point k-mesh for the density of states): 1.9 min on 16 vCPUs (Intel Xeon).", "Together these used 2.3 vCPU-hours."]}}